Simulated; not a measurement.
{"formula": "Ca3Mn2Si4O14", "space_group": "C2/c", "property": "band gap", "method": {"name": "HSE06, without phonons or spin–orbit coupling", "program": "dft", "known_error": "In our tests on 44 magnetic insulators of 3d metals, HSE06 missed the measured gap, mostly an edge of absorption, by 0.7 eV on average, and was usually too wide."}, "notes": ["The least direct gap is taken within one spin.", "Excitations within a partly filled d shell can absorb light far below this gap.", "Coordinates of k are in the reciprocal axes of the conventional cell.", "The remaining notes are on the crystal's structure and ground state.", "The measured crystal that matches it was made under high pressure, and may be only metastable at normal pressure.", "r²SCAN+U can choose the wrong magnetic order, or give one to a crystal that really has none."], "caution": "The crystal's structure or ground state is in some doubt; see the notes after the results.", "structure": {"cell": {"a": 16.909, "b": 7.645, "c": 10.04, "beta": 123.01}, "sites": [["Ca", "4e", 0, 0.342, 0.25], ["Ca", "8f", 0.1971, 0.0331, 0.459], ["Mn", "4a", 0, 0, 0], ["Mn", "4e", 0, 0.7859, 0.25], ["Si", "8f", 0.1265, 0.3414, 0.6452], ["Si", "8f", 0.1774, 0.2878, 0.1577], ["O", "8f", 0.0519, 0.4045, 0.6873], ["O", "8f", 0.0659, 0.0385, 0.7177], ["O", "8f", 0.0873, 0.2088, 0.4974], ["O", "8f", 0.1028, 0.1608, 0.0175], ["O", "8f", 0.1666, 0.4903, 0.0924], ["O", "8f", 0.1821, 0.289, 0.321], ["O", "8f", 0.2207, 0.2739, 0.8156]], "relaxed_in": "r²SCAN+U (U = 1.7 eV on Mn)", "starting_structure": "a measured one from the Crystallography Open Database"}, "values": {"band_gap_eV": 3.78, "gap_type": "indirect, but nearly direct", "valence_top_at": "Γ", "conduction_bottom_at": "zone-boundary point k = (1, 0, 0)", "least_direct_gap_eV": 3.79, "least_direct_gap_at": "zone-boundary point k = (1, 0, 0)", "sizes_of_the_largest_moments_within_atomic_spheres_μB": {"Mn": 3.32}}, "ground_state": {"method": "r²SCAN+U", "program": "dft", "energy_above_hull_meV_per_atom": 7, "band_gap_eV": 2.24, "magnetic_order": "ferromagnetic", "kind_of_order_is_decided_in_this_method": false}, "notes_on_the_results": {"notes": ["Both edges belong to the majority spin.", "The remaining notes are on the crystal's structure and ground state.", "The magnetic order is undecided, since the lowest states are too close to rank with confidence."]}, "run_times": {"this_property": ["HSE06 single point with band energies (46 atoms, 16 k-points, bands at 3 k-points, spin-polarised): 82 s on 32 vCPUs (AMD EPYC)."]}}